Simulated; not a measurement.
{"formula": "BiTiO3Cl", "space_group": "C2/m", "property": "electric field gradients and quadrupole couplings", "method": {"name": "r²SCAN+rVV10", "program": "dft", "known_error": "In our tests on 74 crystals, 83 quadrupole couplings of various elements lay typically 10% from the measured ones, and within 25% four times in five, though small ones can be far off."}, "notes": ["The gradients are for atoms at rest. Vzz is the tensor's principal value of largest size. A coupling is the size of eQVzz/h, for the isotope's tabulated quadrupole moment Q (Stone, IAEA, INDC(NDS)-0833, 2021, and for Bi arXiv:2503.19488). A site's number counts its element's sites in the structure's order. The gradients are calculated with harder PAW data than usual, which can change the gradients at elements other than Bi by about a tenth.", "Spin–orbit coupling is left out, which can move the gradients at and beside Bi. In our tests it moved some heavy elements' by next to nothing, and Bi's in Bi₂Se₃ by over half.", "The remaining notes are on the crystal's structure and ground state.", "Without spin–orbit coupling, a wide gap in r²SCAN+rVV10 of an oxide of Bi is typically within about 10% of the measured edge of absorption.", "With spin–orbit coupling a gap in r²SCAN+rVV10 is usually too narrow, so it needn't be nearer the real one than the gap without."], "caution": "Some of these results are doubtful; see the notes after them.", "structure": {"cell": {"a": 9.602, "b": 3.854, "c": 10.802, "beta": 108.16}, "sites": [["Bi", "4i", 0.2302, 0, 0.2091], ["Ti", "4i", 0.3769, 0, 0.5621], ["O", "4i", 0.164, 0, 0.4441], ["O", "4i", 0.3355, 0, 0.7208], ["O", "4i", 0.4181, 0, 0.3848], ["Cl", "4i", 0.1004, 0, 0.8907]], "relaxed_in": "r²SCAN+rVV10", "starting_structure": "a calculated one, made by putting other elements into a structure from the Materials Project or the Crystallography Open Database and relaxing it with the learned potential PET-OMat"}, "values": {"sites": {"Bi": {"Vzz_1e21_V_per_m2": 27.2, "asymmetry": 0.2, "Vzz_axis": "at 73° to its shortest bond (to O)", "isotope": "209Bi", "quadrupole_coupling_size_MHz": 278, "highest_NQR_line_MHz": 46.2}, "Ti": {"Vzz_1e21_V_per_m2": -2.06, "asymmetry": 0.28, "isotope": "49Ti", "quadrupole_coupling_size_MHz": 12.3, "highest_NQR_line_MHz": 2.61}, "O1": {"Vzz_1e21_V_per_m2": -2.29, "asymmetry": 0.98, "isotope": "17O", "quadrupole_coupling_size_MHz": 1.42, "highest_NQR_line_MHz": 0.376}, "O2": {"Vzz_1e21_V_per_m2": -4.16, "asymmetry": 0.75, "isotope": "17O", "quadrupole_coupling_size_MHz": 2.58, "highest_NQR_line_MHz": 0.71}, "O3": {"Vzz_1e21_V_per_m2": 5.3, "asymmetry": 0.14, "isotope": "17O", "quadrupole_coupling_size_MHz": 3.28, "highest_NQR_line_MHz": 0.98}, "Cl": {"Vzz_1e21_V_per_m2": 3.7, "asymmetry": 0.45, "isotope": "35Cl", "quadrupole_coupling_size_MHz": 7.32, "highest_NQR_line_MHz": 3.78}}}, "ground_state": {"method": "r²SCAN+rVV10", "program": "dft", "energy_above_hull_meV_per_atom": 38, "magnetic_order": "none"}, "notes_on_the_results": {"notes": ["By Löwdin's projections, Bi's p orbital along the axis of Vzz holds 0.52 electrons, and the two across it 0.55 each on average. These counts move charge from anions to cations, so they compare only between sites with like neighbours, and to about 0.03 electron. In our tests an imbalance of under 0.2 electron followed the gradient poorly.", "Where the asymmetry is near 1, Vzz's sign and axis say little."]}, "run_times": {"this_property": ["r²SCAN+rVV10 single point with electric field gradients (12 atoms, 200 k-points, 800 eV cutoff): 20 s on 16 vCPUs (Intel Xeon).", "r²SCAN+rVV10 single point (12 atoms, 200 k-points): 8 s on 16 vCPUs (Intel Xeon).", "Together these used 7.5 vCPU-minutes."]}}